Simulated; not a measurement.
{"formula": "Ba2ZrO4", "space_group": "Pbam", "property": "band gap", "method": {"name": "HSE06, without phonons or spin–orbit coupling, but for the values that name the coupling", "program": "dft"}, "notes": ["HSE06's band edges were sought on its k-mesh, at points where the ground state's bands lie at or near their edges, and where its own levels pointed to a narrower gap. So a place that symmetry doesn't fix is usually taken from those bands, and is only rough.", "Coordinates of k are in the reciprocal axes of the conventional cell."], "structure": {"cell": {"a": 6.436, "b": 10.703, "c": 3.453}, "sites": [["Ba", "4g", 0.0628, 0.3228, 0], ["Zr", "2b", 0, 0, 0.5], ["O", "4g", 0.1985, 0.0474, 0], ["O", "4h", 0.1279, 0.8227, 0.5]], "relaxed_in": "r²SCAN", "starting_structure": "a guess, made by putting other elements into a known structure and scaling its cell"}, "values": {"band_gap_eV": 4.46, "gap_type": "indirect", "valence_top_at": "near k = (0.23, 0, 0.49)", "conduction_bottom_at": "Γ", "least_direct_gap_eV": 4.56, "least_direct_gap_at": "Γ", "band_gap_with_spin_orbit_eV": 4.46}, "ground_state": {"method": "r²SCAN", "program": "dft", "energy_above_hull_meV_per_atom": 120, "band_gap_eV": 3.5, "magnetic_order": "none"}, "notes_on_the_results": {"notes": ["Spin–orbit coupling doesn't change the gap in r²SCAN on this structure, and so is taken not to change HSE06's.", "The remaining notes are on the crystal's structure and ground state.", "The crystal lies 120 meV per atom above another structure of this formula, a measured one (COD 1534861) in space group I4/mmm."], "on_the_method": {"known_error": "In our tests on crystals other than halides to which it gave 4 to 6 eV, HSE06 missed 14 measured band gaps by 0.4 eV on average, nearly always too narrow, and 28 edges of absorption by as much, either way."}}, "run_times": {"this_property": ["HSE06 single point with band energies (14 atoms, 30 k-points, bands at 7 k-points): 17 s on 16 vCPUs (AMD EPYC).", "r²SCAN+SOC single point with band energies (14 atoms, 48 k-points, with a search for the band edges over many further k-points): 15 s on 16 vCPUs (AMD EPYC).", "Together these used 8.5 vCPU-minutes.", "Of these, the runs added for a study of the band edges with spin–orbit coupling (methods run: r²SCAN+SOC) used 4.0 vCPU-minutes.", "A calculation may also rest on runs that weren't added for it."]}}